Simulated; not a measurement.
{"formula": "MnAm(SeO3)2Cl", "space_group": "P-1", "property": "magnetic ordering temperature, exchange couplings and magnons", "method": {"name": "r²SCAN+U (U = 1.7 eV on Mn) fit to collinear orders' energies, with a classical Monte Carlo", "program": "The DFT code and UppASD 6.0.2", "known_error": "On oxides and fluorides with a U it was mostly too low, and came within a quarter of the measured ordering temperature for 7 of 9 in our first test but only 1 of 11 in a second, where it gave 0.1 to 2 times the measured one, and it was far too high for a ferromagnetic iodide."}, "notes": ["These values belong to the calculated collinear order, which may well not be the real one, and another order would have others.", "The couplings are from the energies of collinear orders, with the relaxed crystal held. 26 runs were made, in cells of up to 44 atoms. The k-meshes have 30 to 60 points.", "The Curie–Weiss temperature is much rougher than an ordering temperature, and can have the wrong sign where couplings compete.", "With a U the couplings and magnons may still be too strong. Classical spins order too low, which can hide that in the temperature.", "The remaining notes are on the crystal's structure and ground state.", "Nearly all the compounds of Am from which the hull is built are copies of like elements' compounds, so a missing competing phase is likelier than usual.", "A partly filled 5f shell has several states in r²SCAN, and a calculation can end in one that is up to 0.1 eV per atom above the lowest, with another gap and another ranking of the magnetic orders. In our tests against measurement, r²SCAN bound trivalent americium too weakly, by about 0.8 eV for each Am atom, and tetravalent by 0.4. So it can make americium divalent where it really isn't.", "The ground state's moments on americium are the spins alone, without the orbital moments that spin–orbit coupling brings. In trivalent americium, the usual kind, the orbital moment cancels the spin, so americium may really have no moment.", "r²SCAN puts the filled 5f levels of americium too high and the empty ones too low, so the real gap may be much wider than r²SCAN's, as it was by 1.5 to 2 eV in our tests of three dioxides.", "With spin–orbit coupling a gap in r²SCAN+U is usually too narrow, so it needn't be nearer the real one than the gap without.", "r²SCAN+U can choose the wrong magnetic order, or give one to a crystal that really has none."], "caution": "Some of these results are doubtful; see the notes after them.", "structure": {"cell": {"a": 7.069, "b": 7.266, "c": 8.145, "alpha": 86.53, "beta": 71.36, "gamma": 64.41}, "sites": [["Mn", "2i", 0.1968, 0.0948, 0.4774], ["Am", "2i", 0.1797, 0.1727, 0.9636], ["Se", "2i", 0.1748, 0.5244, 0.6757], ["Se", "2i", 0.2984, 0.7374, 0.181], ["Cl", "2i", 0.4334, 0.8532, 0.6647], ["O", "2i", 0.0825, 0.2737, 0.2795], ["O", "2i", 0.0996, 0.8868, 0.0922], ["O", "2i", 0.1135, 0.32, 0.6791], ["O", "2i", 0.1701, 0.8339, 0.3936], ["O", "2i", 0.1847, 0.5149, 0.8834], ["O", "2i", 0.4493, 0.8739, 0.1106]], "relaxed_in": "r²SCAN+U (U = 1.7 eV on Mn)", "starting_structure": "a guess, made by putting other elements into another crystal's structure, with its cell estimated from like compounds, by learned potentials and a fit to DFT's volumes"}, "values": {"curie_temperature_K": null}, "ground_state": {"method": "r²SCAN+U", "program": "dft", "energy_above_hull_meV_per_atom": 0, "magnetic_order": "ferromagnetic", "kind_of_order_is_decided_in_this_method": false}, "notes_on_the_results": {"notes": ["Because of the f moments of Am, none of the figures below is given as a value.", "They are fitted to E = −Σ J e·e over pairs of unit vectors, so a positive J favours parallel spins. There are 16 couplings, out to 7.1 Å, which take in those of longer bonds. Of the couplings, 1 is too small to tell from none, and taken as none. The fit has no separate term for one bond within that reach, at 7.07 Å, so its coupling is either missing or taken in by others. The fit misses the energies by 0.02 meV per spin, where those energies span 3.0 meV per spin. The spins are Mn 5.0 and Am 6.0 μB, by the orders' net moments. Spin–orbit coupling is left out, and the functional describes the f moments of Am badly, so what follows may be far from the truth.", "The chief couplings in meV, each with the first atom's number of such neighbours: Mn–Mn +0.87 (1 at 3.52 Å), +0.62 (1 at 4.03 Å), −0.79 (1 at 5.29 Å), +0.17 (2 at 7.07 Å); Mn–Am +1.17 (1 at 3.99 Å), +0.17 (1 at 4.22 Å), −0.14 (1 at 4.41 Å), +0.14 (1 at 5.22 Å), −0.05 (1 at 5.93 Å), +0.08 (1 at 6.31 Å), +0.19 (1 at 6.80 Å), +0.04 (1 at 6.95 Å); Am–Am +0.38 (1 at 4.18 Å), +0.66 (1 at 4.29 Å), +1.15 (1 at 4.34 Å).", "All of one atom's couplings add up to: Mn +2.65, Am +3.79 meV.", "Cooled in UppASD, the model ends in a spiral or canted state, 0.07 meV per spin below this order. That gain is 4.3% of the cooled state's energy. In that state the Am–Am pairs at 4.29 Å that are parallel in this order have a mean cosine of +0.51, and the Mn–Mn pairs at 5.29 Å that are parallel in this order have a mean cosine of −0.35.", "In a classical Monte Carlo (UppASD) the cooled state orders at 6.3 K, against 13 K in mean field. That state isn't the collinear order that was calculated. The Curie–Weiss temperature is +13 K for these classical spins.", "With the same couplings, quantum spins that all had one S would have mean-field and Curie–Weiss temperatures (S + 1)/S times as large as these classical ones. But the model's moments differ in size, and if the real spins do too, no such factor holds.", "The remaining notes are on the crystal's structure and ground state.", "The magnetic order is undecided, since the lowest states are too close to rank with confidence.", "The gap depends on the order: in r²SCAN+U and on the same k-points, another state, with opposed spins and no net moment, has a gap that is 0.09 eV wider."]}, "run_times": {"this_property": ["r²SCAN+U single point, 26 runs (spin-polarised): from 95 s (22 atoms, 60 k-points) to 5.8 min (44 atoms, 32 k-points) on 16 vCPUs (Intel Xeon), summing to 98 min.", "UppASD, classical Heisenberg Monte Carlo temperature scan with the model's ground state (4 spins and 24 couplings per cell, supercells of some thousands of spins): 55 s on 16 vCPUs (AMD EPYC).", "Together these used 26 vCPU-hours."]}}